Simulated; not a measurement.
{"formula": "HgGa4As4Se", "space_group": "R3m", "property": "point defect", "of": {"defect": "interstitial H"}, "method": {"name": "r²SCAN+rVV10 supercell at one k-point, searched from several starting structures in PBEsol, corrected for its size, and set against HSE06's band edges", "program": "VASP 6.6.1, with our DFT code for the band edges and the permittivity, and pydefect 0.10.1 for the correction", "known_error": "Hydrogen's levels were 0.07 eV from measured ones on average in eight semiconductors; formation energies were 0.5 eV off for Schottky and Frenkel pairs, nearly all in halides, and a like calculation of neutral oxygen vacancies was 0.8 eV off."}, "notes": ["Charges from +1 to −1 were calculated, in a supercell of 70 atoms whose images lie 10.7 Å apart. There, at one mean-value k-point, away from Γ, VASP relaxed eleven defect structures with PBEsol, and then, with r²SCAN+rVV10, the best at each charge that the defect held. A relaxation stops, often at its first step in the second functional, once it is predicted to gain under 4 meV more in the first or 8 meV in the second, and that gain is counted. One that runs out of steps may have up to 50 meV left. The size correction (after Kumagai and Oba) uses a static permittivity of 14.7 to 15.8 by axis.", "H₂ is taken as no richer than at 1000 K and 1 bar, and all else is at 0 K.", "The remaining notes are on the crystal's structure and ground state.", "Without spin–orbit coupling, a narrow gap in r²SCAN+rVV10 of a compound of Sb, Te, Hg or Tl can be too wide as well as too narrow.", "With spin–orbit coupling a gap in r²SCAN+rVV10 is usually too narrow, so it needn't be nearer the real one than the gap without."], "caution": "Some of these results are doubtful; see the notes after them.", "values": {"host_band_gap_eV": 0.98, "stable_charges": [1, -1], "further_charges_may_be_stable": true, "transition_levels": [{"charges": "+1/-1", "above_valence_band_eV": 0.89, "below_conduction_band_eV": 0.1}], "formation_energy_with_fermi_level_at_valence_band_top_eV": {"+1": 0.94, "-1": 2.72}, "formation_energy_with_fermi_level_in_mid_gap_eV": 1.43, "growth_for_these_energies": {"favours_the_defect": "most", "chemical_potentials_from_elements_at_0_K_eV": {"H": -0.71}, "in_equilibrium_with": ["H₂ gas at 1000 K and 1 bar"]}}, "structure": {"cell": {"a": 4.026, "c": 50.365}, "sites": [["Hg", "3a", 0, 0, 0], ["Ga", "3a", 0, 0, 0.1949], ["Ga", "3a", 0, 0, 0.3992], ["Ga", "3a", 0, 0, 0.5925], ["Ga", "3a", 0, 0, 0.7971], ["As", "3a", 0, 0, 0.0503], ["As", "3a", 0, 0, 0.2436], ["As", "3a", 0, 0, 0.4479], ["As", "3a", 0, 0, 0.8457], ["Se", "3a", 0, 0, 0.6402]], "relaxed_in": "r²SCAN+rVV10", "starting_structure": "a calculated one, made by putting other elements into a structure from the Materials Project or the Crystallography Open Database and relaxing it with the learned potential PET-OMat"}, "ground_state": {"method": "r²SCAN+rVV10", "program": "our DFT code", "energy_above_hull_meV_per_atom": 17, "magnetic_order": "none"}, "notes_on_the_results": {"notes": ["Aligned by the mean electrostatic potential, HSE06's valence-band top lies 0.18 eV below r²SCAN+rVV10's, and its conduction-band bottom 0.26 eV above r²SCAN+rVV10's, whose gap is 0.55 eV with the supercell's settings. These values leave out spin–orbit coupling, which narrows the ground state's gap by 0.11 eV. Unless it is said below, a deep level stays put while those edges move, so its depth changes by that edge's shift.", "The level (+1/−1) takes more than one electron at once, but there the charge 0 lies 0.09 eV higher by a hydrogen-like estimate, so near that a negative U isn't shown.", "At a charge of +1, it has 1 Se at 1.50 Å. At a charge of −1, it has 1 Ga at 1.61 Å, and one Ga atom has moved 0.7 Å towards it.", "The level (+1/−1) lies so near the conduction-band bottom that the charge −1 may not be stable. Only its likeliest places were calculated, so a lower one may have been missed. Only the nearest neighbours are listed, so longer bonds may be left out."]}, "run_times": {"this_property": ["Our DFT code, r²SCAN single point, 2 runs (10 atoms): 11 s (49 k-points) and 15 s (196 k-points) on 4 vCPUs (AMD EPYC).", "Our DFT code, r²SCAN single point with band energies (10 atoms, 121 k-points, bands at 88 k-points): 20 s on 16 vCPUs (AMD EPYC).", "Our DFT code, r²SCAN single point with band energies (10 atoms, 121 k-points, bands at 3 k-points): 15 s on 4 vCPUs (AMD EPYC).", "Our DFT code, HSE06 single point (10 atoms, 100 k-points): 1.9 min on 16 vCPUs (AMD EPYC).", "Our DFT code, r²SCAN single point with band energies (10 atoms, 100 k-points, bands at 4 k-points): 12 s on 4 vCPUs (AMD EPYC).", "Our DFT code, r²SCAN DFPT Γ-point phonons, permittivity and Born charges with their ground state (10 atoms, 196 k-points, further k-points of its own for the field's response): 3.1 min on 16 vCPUs (AMD EPYC).", "pydefect, finite-size charge corrections, 11 runs: 2 to 3 s each on 4 vCPUs (AMD EPYC), summing to 23 s.", "Its runs, timed or not, include those on the perfect crystal, and any on an element, but not those behind its hull of competing phases."]}}